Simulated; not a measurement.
{"formula": "Sr2Eu(PO4)2", "space_group": "R-3m", "property": "refractive index and optical absorption", "method": {"name": "r²SCAN by independent particles, moved to HSE06's gap, without excitons, local fields, phonons or spin–orbit coupling", "program": "dft", "known_error": "We have no test on magnets, and in our tests on 54 other crystals with direct gaps over 1.2 eV, it missed the refractive index measured below the gap by 3% on average."}, "notes": ["The onsets share the error of HSE06's gap. In our tests on three rock-salt chalcogenides of divalent europium, HSE06's gap was 1 to 1.5 eV narrower than the measured one, and we have no test on its other compounds.", "The remaining notes are on the crystal's structure and ground state.", "r²SCAN can make the volume of a compound of divalent Eu 5% too small.", "r²SCAN puts europium's filled 4f states too high, so the real gap may be much wider than r²SCAN's.", "r²SCAN can choose the wrong magnetic order, or give one to a crystal that really has none."], "caution": "Some of these results are doubtful; see the notes after them.", "values": {"refractive_index_at_long_wavelengths": 1.71, "electronic_permittivity": 2.93, "refractive_index_at_589_nm": 1.73, "birefringence_at_long_wavelengths": 0.002, "birefringence_at_589_nm": 0.0, "abbe_number": 54, "onset_of_direct_absorption_at_1_per_μm_eV": 4.14, "onset_above_band_gap_eV": 0.74, "onset_of_direct_absorption_at_10_per_μm_eV": 9.23, "direct_absorption_at_589_nm_per_μm": 0, "efficiency_of_an_ideal_solar_cell_0.5_μm_thick_by_direct_absorption_percent": 0.3}, "structure": {"cell": {"a": 5.391, "c": 19.838}, "sites": [["Sr", "6c", 0, 0, 0.2067], ["Eu", "3a", 0, 0, 0], ["P", "6c", 0, 0, 0.4068], ["O", "6c", 0, 0, 0.3296], ["O", "18h", 0.156, 0.844, 0.5667]], "relaxed_in": "r²SCAN", "starting_structure": "a calculated one from the Open Quantum Materials Database"}, "ground_state": {"method": "r²SCAN", "program": "dft", "energy_above_hull_meV_per_atom": 12, "magnetic_order": "ferromagnetic", "kind_of_order_is_decided_in_this_method": false}, "notes_on_the_results": {"notes": ["Every transition is moved up by 2.19 eV, which makes the least direct gap 3.42 eV, as in HSE06. That is also its band gap, to within 0.02 eV.", "The transition across r²SCAN's least direct gap, at Γ, is weak: its Kane energy 2|p|²/m is 0.02 eV, as a mean over polarisations (0.04 across c and 0.00 along c). That is summed over the 2 transitions within about 0.03 eV of the lowest. No transition at that point up to 3.0 eV higher has a mean Kane energy of 1 eV.", "Direct absorption that is under 1 per μm, but can still matter in a thick piece, begins at the least direct gap of 3.42 eV.", "Some polarisation reaches 1 per μm at 4.11 eV, and at 4.24 eV all of them do, a spread of 0.13 eV. By axis, it is first reached at 4.11 eV across c and 4.24 eV along c.", "Up to 10 eV, the mean ε₂, smoothed by 0.1 eV, has peaks of 0.53 at 5.0 eV and 0.22 at 7.0 eV.", "The shift exceeds the gap that it corrects, so the strength of the absorption near the edge is uncertain. Where that absorption is strong, the index is uncertain too, even at long wavelengths. In a magnet one shift for all transitions is crude, and those within an ion's own shell, which colour many such crystals, are missing. r²SCAN misplaces the f levels of Eu, so the transitions from or to them are unreliable.", "The remaining notes are on the crystal's structure and ground state.", "The magnetic order is undecided, since the lowest states are too close to rank with confidence.", "The gap depends on the order: in r²SCAN and on the same k-points, another state, with opposed spins and no net moment, has a gap that is 0.12 eV wider."]}, "run_times": {"this_property": ["HSE06 single point with band energies (13 atoms, 50 k-points, bands at 3 k-points, spin-polarised): 29 s on 16 vCPUs (Intel Xeon).", "r²SCAN single point with independent-particle optics (13 atoms, 242 k-points, 121-point k-mesh for the optics, 111 bands, k·p interpolation between the k-points, spin-polarised): 77 s on 4 vCPUs (Intel Xeon).", "r²SCAN single point with independent-particle optics (13 atoms, 242 k-points, 1 k-point for the optics, 39 empty bands, spin-polarised): 62 s on 4 vCPUs (Intel Xeon).", "Together these used 17 vCPU-minutes."]}}